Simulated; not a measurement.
{"formula": "Ge7F16", "space_group": "Cc", "property": "surface energy and band edges", "of": {"face": "(0 0 1)", "terminations": ["F, with F at 0.24 Å and GeF at 1.08 Å beneath it as cut", "F, with Ge at 0.52 Å and GeF at 1.16 Å beneath it as cut"]}, "method": {"name": "r²SCAN+rVV10 on a slab", "program": "dft"}, "notes": ["The cut isn't flat, but goes round some atoms.", "The slab's two sides differ, so its energy and stress are their means, and any pair of numbers is in the order of the terminations.", "The slab is bare and stoichiometric. A learned potential (PET-OMat) chose its cut.", "The remaining notes are on the crystal's structure and ground state.", "The gap of a halide in r²SCAN+rVV10 is typically 25 to 35% too narrow, by our tests."], "caution": "Some of these results are doubtful; see the notes after them.", "structure": {"cell": {"a": 17.753, "b": 7.405, "c": 10.041, "beta": 89.93}, "sites": [["Ge", "4a", 0, 0.0583, 0], ["Ge", "4a", 0.0712, 0.4144, 0.6649], ["Ge", "4a", 0.1373, 0.1462, 0.2889], ["Ge", "4a", 0.2181, 0.3239, 0.95], ["Ge", "4a", 0.282, 0.1679, 0.5973], ["Ge", "4a", 0.3529, 0.3911, 0.2349], ["Ge", "4a", 0.4257, 0.0692, 0.8897], ["F", "4a", 0.0624, 0.1428, 0.4365], ["F", "4a", 0.069, 0.3287, 0.2165], ["F", "4a", 0.0784, 0.0234, 0.7126], ["F", "4a", 0.138, 0.4568, 0.9039], ["F", "4a", 0.1598, 0.143, 0.0077], ["F", "4a", 0.2186, 0.4269, 0.1117], ["F", "4a", 0.2189, 0.2257, 0.7831], ["F", "4a", 0.2802, 0.4941, 0.3898], ["F", "4a", 0.3004, 0.1954, 0.9901], ["F", "4a", 0.338, 0.023, 0.7026], ["F", "4a", 0.3481, 0.3659, 0.6574], ["F", "4a", 0.3734, 0.136, 0.4486], ["F", "4a", 0.4312, 0.4956, 0.3457], ["F", "4a", 0.4464, 0.3779, 0.0875], ["F", "4a", 0.4896, 0.1147, 0.292], ["F", "4a", 0.4931, 0.0079, 0.0452]], "relaxed_in": "r²SCAN+rVV10", "starting_structure": "a calculated one from the Materials Project", "slab": {"atoms": 138, "thickness_A": 30.1, "surface_cell": {"a": 7.4, "b": 9.62, "gamma": 112.6}}}, "values": {"mean_surface_energy_J_per_m2": null, "ionisation_energy_eV": null, "electron_affinity_eV": null}, "ground_state": {"method": "r²SCAN+rVV10", "program": "dft", "energy_above_hull_meV_per_atom": 9, "magnetic_order": "none"}, "notes_on_the_results": {"notes": ["As cut, the slab has an electric field inside, from a polar cut or from charge that passes between its sides, and it wasn't relaxed. Another termination of this face needn't have one. Such a field tilts a slab's levels, and makes its energy depend on its thickness. So its figures are unreliable, and none is given as a value.", "The cut breaks 4.6 Ge–F (2.02 to 2.23 Å) bonds per nm², besides 1.5 Ge–F (2.62 Å) contacts, for the two new faces together."], "on_the_method": {"known_error": "None applies, since it gives no value."}}, "run_times": {"this_property": ["The learned potential PET-OMat, first guess at the structure, which DFT may not use (46 atoms): 18 s on 4 vCPUs (AMD EPYC).", "The learned potential PET-OMat, screening and relaxations of candidate slabs, 6 runs: from 2.1 min (at most 128 atoms, 1 face) to 11 min (at most 200 atoms, 8 faces) on 16 vCPUs, summing to 33 min.", "r²SCAN+rVV10 single point, 31 runs: from 13 s (46 atoms, 3×3×3 k-mesh) to 22 min (138 atoms, 48 k-points, cell with vacuum) on 16 vCPUs, summing to 2.3 h.", "r²SCAN+rVV10 relaxation in a fixed cell, 2 runs (6 k-points, cell with vacuum): 3.0 min (92 atoms, 12 steps) and 9.7 min (138 atoms, 20 steps) on 16 vCPUs (AMD EPYC).", "r²SCAN+rVV10 single point with band energies, 2 runs: 10 s (46 atoms, 12 k-points, bands at 1 k-point) and 5.4 min (138 atoms, 6 k-points, bands at 17 k-points, cell with vacuum) on 16 vCPUs (AMD EPYC).", "HSE06 single point with band energies (46 atoms, 12 k-points, bands at 1 k-point): 43 s on 32 vCPUs (AMD EPYC).", "Together these used 51 vCPU-hours.", "These runs were for 11 cuts of its faces together."]}}